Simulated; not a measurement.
{"material": "amorphous SiO₂/largely crystalline HfO₂ with an oxide layer of Pb", "family": "dipole layers between amorphous silica and largely crystalline hafnia", "design": {"dopant": "Pb", "codopant": null, "share": 50}, "added_cations_1e14_per_cm2": {"Pb": 7.26}, "method": "Learned potentials made this structure. NEP89 quenched the two films, and PET-MAD relaxed them, and then, with every mass set to 25 u, melted the middle of the stack at 5000 K, held it at 3200 K for 4.5 ps, cooled it to 1400 K in 9 ps and then to 100 K, and relaxed it. r²SCAN at 500 eV (PAW, Γ point, dipole correction) then relaxed it for up to 12 steps, towards 0.12 eV/Å. Atoms tagged 0 stayed where the potentials put them, and those tagged 2 moved as one body. The undoped stacks' and crystalline oxides' values were calculated beforehand in the DFT code, with the same PAW files. A threshold shift is the vacuum step of a blank, which is the same stack with a layer of HfO₂, less this stack's.", "check_against_measurements": "This method missed its check: for six elements, differences between mean shifts were 0.32 V off, where 0.25 was allowed and predicting no change gives 0.44. That supports a large change's direction, and not its size. The other quantities are unchecked. No measured shift was compared for Pb.", "limits": "There is no silicon channel, gate metal or fixed charge, and the layer was put at the interface by hand. The potentials have no explicit long-range electrostatics. PET-MAD's energies favour large dipoles more than r²SCAN's do, so it probably exaggerates differences between layers. The slab's free faces can set its gap. The melt's height is fixed by an assumed volume for each oxide, which the added thickness mostly repeats.", "note": "This is one small glass. Its step scatters from glass to glass by 0.6 to 1.2 V, depending on the layer, so only the mean of many is a prediction. A state's shares are as the DFT code divides it among the atoms, and another division would give other shares.", "zero_of_the_shifts": "The blank only adds HfO₂ to HfO₂, which should shift nothing, yet its vacuum step lies 0.26 ± 0.05 V from that of the stack with no layer, for an unknown cause. So the zero of these shifts is unsure by about that much, and those from the blank were mostly more negative than the measured ones.", "threshold_shift_of_all_cells_V": {"mean": -0.876, "standard_error": 0.071, "cells": 128, "mean_from_the_stack_with_no_layer": -0.611}, "r2SCAN": {"vacuum_step_hafnia_less_silica_eV": -1.379, "slab_gap_eV": 3.759, "highest_filled_state_shares": {"Si": 0.0, "O": 0.84, "Hf": 0.05, "Pb": 0.12}, "lowest_empty_state_shares": {"Si": 0.01, "O": 0.41, "Hf": 0.06, "Pb": 0.51}, "threshold_shift_V": -0.553, "largest_force_left_eV_per_angstrom": 0.079, "dopants": {"Pb": {"effective_coordination_number": 3.73, "oxygen_bond_angstrom": 2.37, "share_of_its_oxygens_on_Si": 0.33, "share_of_its_oxygens_on_Hf": 0.77}}, "Si_O_Si_bridges": 43, "oxygens_on_one_Si": 11, "O_O_bonds": 0}, "structure_from_the_learned_potentials": {"cell_angstrom": [10.5, 10.5, 30.0], "elements": "Si O O O O Si Si O O O Si O Si O O Si Si O Si Si O O O O O O O Si O O Si O O O O O O O Si O Si Si O O Si O Si O O O O Si O O O O Si O O O Si O O Si O O Si O O Si Si Si O Hf Hf O O O O O O O O Hf O Hf O O O O O Hf O Hf O Hf O O O O O Hf Hf O O Hf Hf O O O O O Hf Hf O O O O Hf Hf O O O O Hf Hf O O O O Hf Hf O O Hf Hf O Hf Hf O O O Hf O O Pb Pb O Pb O O O Pb Pb O O Pb O Pb Pb", "tags": "0000010110110111001010101011001011000011011001010110110111100001101001002212221211111122212121211221211122121112221111221221121112222221122122111111111111111111", "positions_angstrom": [[2.89, 8.423, 6.008], [7.888, 6.806, 6.356], [8.286, 2.009, 7.335], [9.665, 8.575, 5.86], [4.387, 8.602, 5.433], [6.051, 2.42, 12.457], [6.776, 9.222, 8.89], [4.191, 3.3, 9.988], [10.406, 2.55, 11.428], [8.072, 8.752, 8.026], [2.736, 8.22, 11.576], [0.141, 4.696, 10.068], [1.938, 3.24, 7.075], [7.238, 10.394, 9.856], [8.048, 5.288, 13.558], [9.322, 5.615, 10.093], [1.843, 8.073, 8.549], [3.144, 2.26, 6.596], [0.116, 6.746, 12.367], [1.388, 6.0, 6.55], [6.22, 2.153, 10.856], [4.971, 0.527, 5.843], [4.083, 7.32, 11.46], [1.742, 9.541, 5.651], [8.246, 4.912, 11.07], [8.966, 5.626, 8.545], [9.833, 6.957, 10.931], [6.998, 5.335, 12.07], [0.643, 9.047, 8.008], [0.4, 2.81, 6.771], [0.326, 1.269, 10.394], [2.182, 4.626, 6.312], [4.638, 2.16, 18.179], [6.62, 6.975, 12.354], [7.006, 9.18, 5.598], [5.868, 2.868, 6.287], [1.496, 6.551, 8.082], [10.315, 5.756, 6.252], [5.612, 7.04, 11.006], [5.848, 5.47, 10.75], [8.16, 8.385, 6.432], [2.715, 3.912, 17.322], [4.63, 2.002, 13.097], [10.125, 0.452, 6.38], [8.85, 5.644, 6.921], [10.318, 10.498, 11.179], [0.329, 9.528, 6.47], [2.108, 8.324, 10.088], [4.987, 1.571, 8.347], [7.379, 1.77, 13.13], [7.581, 7.29, 15.367], [9.874, 1.693, 7.352], [3.119, 9.58, 12.295], [1.69, 5.031, 16.797], [2.157, 7.042, 5.573], [6.169, 8.022, 9.865], [8.678, 6.466, 14.509], [2.187, 3.837, 11.37], [1.592, 7.388, 12.425], [5.635, 9.435, 7.763], [4.702, 1.822, 6.754], [6.578, 3.609, 8.649], [3.113, 8.473, 7.625], [0.582, 4.033, 11.45], [3.534, 4.386, 18.665], [1.97, 3.516, 8.66], [2.642, 3.012, 10.028], [10.328, 1.296, 8.837], [8.047, 4.34, 6.457], [5.563, 2.635, 9.465], [7.188, 3.207, 7.179], [5.518, 9.542, 6.15], [3.469, 2.071, 22.74], [10.468, 0.6, 24.132], [7.133, 6.126, 16.999], [6.964, 2.07, 22.744], [5.214, 4.558, 24.509], [5.22, 6.999, 24.56], [9.688, 1.176, 16.96], [5.22, 9.807, 24.506], [5.732, 5.104, 15.854], [6.328, 5.928, 20.306], [8.757, 8.133, 20.799], [0.88, 0.849, 18.16], [4.26, 9.617, 18.484], [0.001, 3.933, 20.211], [10.466, 4.598, 22.552], [10.463, 7.322, 22.747], [10.474, 9.849, 22.548], [0.919, 7.648, 17.935], [1.721, 9.804, 24.503], [3.528, 9.723, 20.378], [3.466, 4.599, 22.554], [3.41, 2.429, 19.801], [10.466, 2.073, 22.746], [6.813, 4.012, 20.3], [10.08, 2.042, 19.403], [3.467, 7.319, 22.75], [8.714, 4.558, 24.508], [10.225, 9.773, 19.022], [6.971, 7.317, 22.741], [5.735, 3.208, 16.79], [6.897, 7.804, 19.851], [6.084, 7.325, 18.026], [1.721, 1.746, 24.556], [3.469, 0.6, 24.131], [10.499, 5.877, 17.501], [8.713, 7.002, 24.567], [7.787, 3.432, 16.114], [6.697, 1.357, 16.985], [8.681, 3.642, 20.969], [3.473, 9.844, 22.549], [6.967, 5.852, 24.136], [8.715, 3.188, 23.035], [4.995, 3.449, 20.862], [8.718, 6.966, 18.198], [6.73, 4.27, 18.23], [1.757, 10.297, 16.78], [6.966, 0.602, 24.135], [8.716, 8.438, 23.032], [2.226, 0.696, 19.782], [1.714, 4.554, 24.508], [8.721, 9.811, 24.5], [5.2, 8.454, 20.836], [8.52, 2.5, 17.823], [1.716, 8.435, 23.032], [0.382, 5.865, 19.721], [4.731, 0.861, 20.409], [9.634, 4.19, 18.251], [5.214, 1.751, 24.562], [5.216, 3.19, 23.034], [5.22, 8.436, 23.033], [1.71, 6.996, 24.562], [6.967, 9.848, 22.551], [10.462, 5.85, 24.138], [5.822, 0.548, 18.66], [1.818, 3.333, 20.855], [1.718, 3.188, 23.032], [3.464, 5.85, 24.139], [3.723, 3.48, 16.078], [8.715, 1.75, 24.561], [6.968, 4.595, 22.553], [0.118, 7.917, 19.86], [9.52, 5.759, 15.73], [2.01, 1.5, 10.345], [8.837, 0.475, 20.655], [4.263, 4.89, 14.216], [1.832, 8.451, 20.788], [3.861, 5.828, 20.485], [0.279, 5.1, 12.641], [9.708, 7.345, 13.578], [7.261, 1.987, 19.436], [8.899, 3.075, 14.24], [2.896, 8.53, 16.874], [6.112, 4.065, 12.784], [7.32, 9.671, 18.92], [8.186, 10.099, 11.802], [1.948, 2.63, 18.002], [2.634, 1.02, 13.01], [8.81, 9.342, 17.132]]}, "structure_after_r2SCAN": {"cell_angstrom": [10.5, 10.5, 30.0], "elements": "Si O O O O Si Si O O O Si O Si O O Si Si O Si Si O O O O O O O Si O O Si O O O O O O O Si O Si Si O O Si O Si O O O O Si O O O O Si O O O Si O O Si O O Si O O Si Si Si O Hf Hf O O O O O O O O Hf O Hf O O O O O Hf O Hf O Hf O O O O O Hf Hf O O Hf Hf O O O O O Hf Hf O O O O Hf Hf O O O O Hf Hf O O O O Hf Hf O O Hf Hf O Hf Hf O O O Hf O O Pb Pb O Pb O O O Pb Pb O O Pb O Pb Pb", "tags": "0000010110110111001010101011001011000011011001010110110111100001101001002212221211111122212121211221211122121112221111221221121112222221122122111111111111111111", "positions_angstrom": [[2.89, 8.423, 6.008], [7.888, 6.806, 6.356], [8.286, 2.009, 7.335], [9.665, 8.575, 5.86], [4.387, 8.602, 5.433], [6.032, 2.313, 12.373], [6.776, 9.222, 8.89], [4.194, 3.329, 9.97], [10.407, 2.566, 11.36], [8.072, 8.752, 8.026], [2.725, 8.171, 11.576], [0.196, 4.757, 10.06], [1.938, 3.24, 7.075], [7.297, 10.377, 9.847], [8.026, 5.072, 13.336], [9.324, 5.597, 10.078], [1.843, 8.073, 8.549], [3.144, 2.26, 6.596], [0.082, 6.705, 12.377], [1.388, 6.0, 6.55], [6.122, 1.992, 10.79], [4.971, 0.527, 5.843], [4.065, 7.262, 11.46], [1.742, 9.541, 5.651], [8.219, 4.803, 10.923], [8.966, 5.626, 8.545], [9.762, 6.93, 10.966], [6.961, 5.23, 11.907], [0.643, 9.047, 8.008], [0.4, 2.81, 6.771], [0.341, 1.261, 10.378], [2.182, 4.626, 6.312], [4.466, 1.555, 17.784], [6.634, 6.866, 12.27], [7.006, 9.18, 5.598], [5.868, 2.868, 6.287], [1.496, 6.551, 8.082], [10.315, 5.756, 6.252], [5.594, 7.006, 10.964], [5.823, 5.457, 10.6], [8.16, 8.385, 6.432], [2.532, 3.333, 16.983], [4.616, 2.002, 13.134], [10.125, 0.452, 6.38], [8.85, 5.644, 6.921], [10.371, 10.504, 11.212], [0.329, 9.528, 6.47], [2.102, 8.308, 10.091], [4.987, 1.571, 8.347], [7.347, 1.608, 12.994], [7.417, 6.884, 15.235], [9.874, 1.693, 7.352], [3.133, 9.53, 12.294], [1.492, 4.453, 16.494], [2.157, 7.042, 5.573], [6.132, 8.054, 9.873], [8.578, 6.193, 14.36], [2.202, 3.812, 11.366], [1.54, 7.389, 12.424], [5.635, 9.435, 7.763], [4.702, 1.822, 6.754], [6.578, 3.609, 8.649], [3.113, 8.473, 7.625], [0.602, 4.035, 11.418], [3.371, 3.79, 18.316], [1.97, 3.516, 8.66], [2.655, 2.998, 10.014], [10.328, 1.296, 8.837], [8.047, 4.34, 6.457], [5.549, 2.636, 9.441], [7.188, 3.207, 7.179], [5.518, 9.542, 6.15], [3.322, 1.456, 22.374], [10.321, -0.015, 23.767], [6.911, 5.538, 16.738], [6.817, 1.455, 22.378], [5.067, 3.942, 24.143], [5.072, 6.384, 24.194], [9.551, 0.618, 16.601], [5.073, 9.192, 24.14], [5.56, 4.548, 15.546], [6.195, 5.314, 19.949], [8.606, 7.566, 20.472], [0.729, 0.252, 17.81], [4.097, 9.026, 18.112], [-0.156, 3.331, 19.875], [10.318, 3.983, 22.186], [10.316, 6.706, 22.381], [10.327, 9.234, 22.182], [0.75, 7.088, 17.643], [1.574, 9.189, 24.138], [3.393, 9.126, 20.016], [3.319, 3.984, 22.188], [3.263, 1.83, 19.438], [10.32, 1.458, 22.38], [6.659, 3.393, 19.959], [9.93, 1.448, 19.054], [3.32, 6.704, 22.384], [8.568, 3.943, 24.142], [10.088, 9.196, 18.716], [6.824, 6.702, 22.375], [5.562, 2.629, 16.401], [6.761, 7.198, 19.511], [5.831, 6.711, 17.74], [1.574, 1.131, 24.19], [3.322, -0.015, 23.765], [10.34, 5.317, 17.247], [8.566, 6.387, 24.201], [7.663, 2.952, 15.81], [6.574, 0.806, 16.617], [8.529, 3.012, 20.61], [3.326, 9.229, 22.183], [6.82, 5.236, 23.77], [8.568, 2.573, 22.669], [4.841, 2.834, 20.497], [8.491, 6.376, 17.95], [6.522, 3.653, 17.896], [1.621, 9.724, 16.416], [6.819, -0.013, 23.769], [8.569, 7.822, 22.666], [2.09, 0.096, 19.411], [1.567, 3.939, 24.142], [8.574, 9.196, 24.134], [5.043, 7.842, 20.477], [8.366, 1.912, 17.47], [1.569, 7.82, 22.666], [0.22, 5.287, 19.419], [4.596, 0.258, 20.038], [9.462, 3.615, 17.93], [5.068, 1.136, 24.196], [5.069, 2.575, 22.668], [5.073, 7.821, 22.667], [1.564, 6.381, 24.196], [6.82, 9.232, 22.185], [10.315, 5.235, 23.772], [5.666, -0.033, 18.277], [1.668, 2.717, 20.49], [1.57, 2.573, 22.666], [3.317, 5.234, 23.774], [3.523, 2.92, 15.733], [8.568, 1.135, 24.196], [6.821, 3.98, 22.187], [-0.025, 7.348, 19.571], [9.4, 5.33, 15.474], [2.029, 1.484, 10.335], [8.679, -0.125, 20.309], [4.046, 4.406, 13.909], [1.708, 7.854, 20.445], [3.728, 5.259, 20.104], [0.296, 5.069, 12.63], [9.632, 7.209, 13.603], [7.101, 1.37, 19.081], [8.932, 2.872, 14.047], [2.729, 7.934, 16.538], [6.074, 3.951, 12.563], [7.14, 9.064, 18.56], [8.219, 9.985, 11.768], [1.775, 2.038, 17.638], [2.556, 0.926, 12.999], [8.654, 8.738, 16.786]]}, "run_times": ["melt and quench of 2 cells with the learned potential PET-MAD, 64 runs (160 atoms): 1,930 to 5,071 s each on 4 vCPUs (AMD EPYC, Intel Xeon).", "r²SCAN relaxation, 128 runs (160 atoms): 90 to 915 s each on 16 vCPUs (AMD EPYC, Intel Xeon).", "HSE06 single point, 4 runs (160 atoms): 415 to 471 s each on 16 vCPUs (AMD EPYC)."]}